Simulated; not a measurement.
{"material": "amorphous Ge₄₆Se₂₇Te₂₇", "family": "selector and phase-change alloys", "design": {"base": "Ge", "second": "Te", "second_percent": 27, "third": "Se", "third_percent": 27, "fourth": null, "fourth_percent": 0}, "nominal_atomic_percent": {"Ge": 46.0, "Se": 27.0, "Te": 27.0}, "method": "One cell of this glass, which learned potentials quenched from the melt and DFT then relaxed. One cell's values scatter about the glass's. The melts were cooled under a load, which was chosen to bring six trial glasses near their measured densities. So fast a quench leaves more disorder than a real glass has, and the composition may really crystallise or unmix. VASP then calculated the cells in r²SCAN+rVV10 at one k-point, without spin. A cell counts as relaxed if no force is over 0.15 eV/Å. A learned potential proposes how the ions follow a strain or a field, and directions in which it slides are pinned. That can leave one cell's modulus a fifth too high. The moduli are Voigt's averages, an upper bound. Neighbours are counted within 0.4 Å of the sum of their covalent radii but not across four-membered rings, and their means are over the atoms. The mean bond length averages each kind of bond's median. The formation energy is from the elements' crystals and molecules, whose runs had their own cutoff and k-meshes, with no correction. The electrons' responses are plain r²SCAN's. The spectrum is of independent electrons on a finer mesh, with the empty bands raised by HSE06's shift. Tauc's line is fitted where α is 100,000 to 400,000 per cm. The index is at 1550 nm, from that spectrum alone. The index leaves out the defects' absorption, below the Tauc gap or under 0.25 eV in r²SCAN. A nearly gapless cell's index can be a fifth from the others'.", "check_against_measurements": {"summary": "Against measurements on chalcogenide films and glasses, this method's mean error, and its root-mean-square error in a change, were: density 3% low and 4% (32 cases, and 1 with no value); Young's modulus 14% low and 20% (32 cases); index 7% high and 11% (18 cases); dielectric constant κ 4% high and 24% (8 cases, and 2 with no value); Tauc gap 22% low and 29% (27 cases). Over amorphous materials of all sorts, they were 1% high and 2% for 50 bond lengths, and 1% high and 13% for 53 coordination numbers. Between like materials the Tauc gap did no better than predicting no change. There were too few cases to judge dielectric constant κ. No formation energy or thermal conductivity was compared.", "properties": {"density": {"bar": "met", "least_change_taken_as_resolved": "10%"}, "Young's modulus": {"bar": "missed, with an error in a change of 20%, against a bar of 13% and 44% for predicting no change", "least_change_taken_as_resolved": "22%"}, "refractive index": {"bar": "missed, with an error in a change of 11%, against a bar of 3.5% and 22% for predicting no change", "least_change_taken_as_resolved": "13%"}, "mean bond length": {"bar": "missed, with an error in a change of 2.7% among films, against a bar of 2% and 22% for predicting no change", "least_change_taken_as_resolved": "4%"}, "mean coordination number": {"bar": "missed, with an error in a change of 13% (15% among films), against a bar of 10% and 69% for predicting no change", "least_change_taken_as_resolved": "17%"}}, "failed": {"Tauc gap, between like materials": "an error in a change of 29%, against a bar of 9% and 24% for predicting no change"}}, "atoms_in_the_cell": {"Ge": 46, "Se": 27, "Te": 27}, "density_g_per_cm3": 5.322, "youngs_modulus_gpa": 33.367, "mean_coordination": 2.96, "mean_bond_length_angstrom": 2.633, "formation_energy_ev_per_atom": -0.043, "refractive_index": 4.387, "tauc_gap_ev": 0.475, "bulk_modulus_gpa": 21.757, "shear_modulus_gpa": 13.407, "hse06_gap_between_levels_at_gamma_ev": 0.325, "failures": ["It gave no response to a field. Its gap in r²SCAN is under 0.25 eV, which is too narrow for a finite field."], "structure_from_the_learned_potential": {"cubic_cell_side_angstrom": 14.117, "positions_angstrom": {"Ge": [[5.229, 5.722, 9.03], [2.0, 0.005, 3.385], [3.592, 5.948, 2.127], [7.467, 4.325, 2.389], [10.31, 11.804, 3.34], [2.619, 8.614, 13.261], [7.68, 0.316, 1.68], [4.172, 4.043, 5.541], [4.208, 13.273, 5.831], [6.869, 13.368, 11.77], [2.438, 0.419, 12.515], [6.813, 8.417, 3.167], [2.445, 11.631, 6.345], [12.64, 6.317, 2.825], [4.166, 13.038, 11.359], [7.915, 5.441, 5.863], [11.538, 7.197, 6.612], [10.362, 9.741, 0.721], [6.925, 6.95, 12.383], [3.618, 4.918, 12.12], [13.977, 0.621, 9.26], [14.031, 1.054, 0.743], [11.918, 12.773, 13.31], [12.495, 5.168, 9.28], [7.025, 2.432, 13.116], [7.526, 11.947, 6.97], [13.251, 9.292, 13.05], [8.973, 6.766, 9.046], [10.128, 5.987, 12.289], [0.681, 7.367, 1.921], [0.991, 3.276, 0.465], [10.589, 7.713, 2.33], [9.966, 10.476, 12.132], [5.844, 12.357, 4.013], [8.485, 0.031, 5.963], [13.653, 3.17, 4.035], [10.959, 12.958, 8.113], [5.793, 11.129, 0.117], [2.236, 3.584, 9.023], [7.364, 2.064, 5.147], [6.692, 10.264, 9.804], [13.713, 4.504, 12.636], [0.815, 11.443, 11.094], [3.46, 10.042, 2.833], [11.931, 1.749, 5.933], [0.727, 13.129, 7.513]], "Se": [[12.085, 13.713, 10.225], [11.873, 0.974, 13.962], [2.297, 7.472, 3.654], [7.792, 5.312, 10.484], [2.733, 12.1, 9.651], [12.356, 4.064, 2.107], [3.724, 11.204, 12.895], [8.547, 11.964, 9.241], [11.982, 11.385, 1.675], [13.689, 0.683, 3.085], [9.45, 12.673, 13.111], [0.938, 1.666, 11.092], [8.709, 6.534, 1.525], [5.22, 9.974, 4.677], [0.764, 9.567, 0.915], [13.152, 6.055, 5.166], [1.237, 13.303, 0.1], [12.793, 13.483, 6.14], [9.054, 3.669, 4.375], [7.655, 9.579, 11.968], [1.824, 6.261, 0.062], [3.08, 2.478, 13.597], [4.491, 3.571, 10.26], [4.485, 12.37, 1.986], [10.061, 5.272, 7.462], [0.942, 8.906, 11.365], [5.833, 0.492, 13.847]], "Te": [[0.189, 8.71, 7.577], [2.327, 1.015, 6.029], [5.771, 1.744, 3.16], [0.932, 5.529, 10.536], [9.867, 1.403, 7.75], [10.039, 0.218, 3.734], [10.988, 10.614, 5.551], [11.418, 3.704, 11.311], [8.262, 10.765, 2.128], [13.316, 10.938, 8.909], [5.604, 5.942, 4.155], [11.025, 7.679, 10.326], [2.143, 3.578, 2.915], [8.996, 2.518, 0.662], [2.879, 5.666, 7.278], [6.436, 3.492, 7.165], [7.677, 1.642, 10.777], [5.833, 4.658, 13.82], [13.525, 2.798, 7.871], [1.208, 11.494, 4.08], [9.664, 8.245, 4.812], [5.694, 13.721, 7.877], [2.869, 9.24, 7.236], [12.494, 6.712, 13.626], [4.532, 7.502, 11.066], [5.258, 8.487, 0.911], [7.347, 8.309, 7.826]]}}, "structure_relaxed_by_dft": {"cubic_cell_side_angstrom": 14.065, "positions_angstrom": {"Ge": [[5.106, 5.605, 8.943], [1.977, 0.051, 3.356], [3.678, 6.108, 2.133], [7.512, 4.379, 2.353], [10.397, 11.68, 3.441], [2.67, 8.649, 13.247], [7.443, 0.303, 1.786], [4.242, 3.944, 5.509], [4.081, 13.277, 5.832], [7.296, 13.265, 11.518], [2.466, 0.338, 12.457], [6.854, 8.497, 3.198], [2.352, 11.58, 6.434], [12.597, 6.277, 2.862], [4.313, 13.086, 11.21], [8.022, 5.513, 5.81], [11.543, 7.063, 6.682], [10.275, 9.631, 0.765], [6.832, 7.061, 12.402], [3.617, 4.886, 12.102], [13.791, 0.605, 9.31], [13.908, 1.0, 0.716], [11.937, 12.865, 12.778], [12.553, 5.177, 9.147], [6.973, 2.384, 13.125], [7.216, 12.1, 7.046], [13.276, 9.273, 12.882], [8.928, 6.767, 9.026], [10.1, 5.928, 12.188], [0.658, 7.324, 1.869], [0.999, 3.16, 0.393], [10.512, 7.624, 2.384], [9.99, 10.314, 12.168], [5.787, 12.362, 3.995], [8.423, 0.006, 5.891], [13.55, 3.117, 4.024], [10.838, 12.814, 8.117], [5.82, 11.036, 0.15], [2.214, 3.382, 9.011], [7.275, 2.057, 5.162], [6.618, 10.196, 9.669], [13.688, 4.477, 12.595], [0.956, 11.433, 11.12], [3.413, 9.976, 2.846], [11.781, 1.686, 5.856], [0.546, 12.972, 7.596]], "Se": [[11.721, 13.928, 10.285], [11.794, 1.034, 13.786], [2.255, 7.517, 3.666], [7.796, 5.369, 10.558], [2.746, 12.136, 9.569], [12.229, 4.041, 2.095], [3.997, 11.043, 12.574], [8.402, 12.118, 9.28], [11.893, 11.285, 1.626], [13.563, 0.656, 3.059], [9.406, 12.62, 12.987], [0.881, 1.638, 11.125], [8.778, 6.368, 1.342], [5.218, 9.918, 4.639], [0.717, 9.55, 0.882], [13.194, 5.984, 5.194], [1.185, 13.206, 0.108], [12.681, 13.331, 6.076], [9.009, 3.659, 4.369], [7.62, 9.558, 11.84], [1.894, 6.241, 0.026], [3.111, 2.378, 13.612], [4.484, 3.482, 10.25], [4.45, 12.275, 1.909], [10.009, 5.162, 7.501], [1.09, 8.887, 11.252], [5.827, 0.42, 13.822]], "Te": [[0.039, 8.696, 7.555], [2.148, 1.026, 5.995], [5.554, 1.762, 3.274], [1.004, 5.446, 10.526], [9.799, 1.336, 7.726], [10.04, 0.169, 3.755], [11.35, 10.454, 5.518], [11.476, 3.688, 11.201], [8.251, 10.825, 2.159], [13.195, 10.911, 9.048], [5.599, 5.939, 4.162], [10.991, 7.707, 10.297], [1.99, 3.694, 2.8], [8.912, 2.445, 0.817], [2.819, 5.539, 7.261], [6.486, 3.626, 7.161], [7.881, 1.729, 10.793], [5.815, 4.675, 13.862], [13.444, 2.78, 7.81], [1.251, 11.418, 4.05], [9.648, 8.203, 4.898], [5.553, 14.063, 7.823], [2.762, 9.136, 7.237], [12.509, 6.707, 13.535], [4.528, 7.448, 10.964], [5.253, 8.369, 0.912], [7.331, 8.325, 7.749]]}}, "run_times": ["melt and quench on a learned NEP in LAMMPS, and an anneal on PET-MAD-S 1.6, 6 runs (100 atoms): 879 to 1,180 s each on 4 vCPUs (AMD EPYC, Intel Xeon).", "r²SCAN+rVV10 relaxation in VASP, 6 runs (100 atoms): 542 to 2,140 s each on 16 vCPUs (AMD EPYC, Intel Xeon).", "r²SCAN response to a field in VASP, 3 runs (100 atoms): 2,929 to 3,742 s each on 16 vCPUs (AMD EPYC).", "r²SCAN+rVV10 force constants in VASP, 3 runs (100 atoms): 640 to 891 s each on 16 vCPUs (AMD EPYC).", "r²SCAN+rVV10 elastic constants in VASP, 6 runs (100 atoms): 926 to 1,493 s each on 16 vCPUs (AMD EPYC).", "HSE06 levels in VASP, 4 runs (100 atoms): 207 to 257 s each on 16 vCPUs (AMD EPYC).", "r²SCAN optical spectrum in VASP, 4 runs (100 atoms): 431 to 939 s each on 16 vCPUs (AMD EPYC, Intel Xeon).", "r²SCAN response to a field in VASP, with no result: 91 s on 16 vCPUs (AMD EPYC)."]}